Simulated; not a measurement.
{"formula": "Sc2HfZr", "space_group": "R3m", "property": "relaxed structure and formation energy", "method": {"name": "r²SCAN", "program": "dft", "known_error": "On alloys and other crystals with few anions or none in our tests, it missed measured formation enthalpies by 0.05 eV per atom and volumes by 1.5% on average. Its competing phases and elements may have used any of our builds. Put on one zero, their energies agreed within 0.13 meV per atom in nine of ten, but about one magnetic run in fifty ended in another state."}, "notes": ["A learned potential took the relaxation's first steps, and DFT finished it. No distortion of lower symmetry was looked for, except any that an order of spins or orbitals brings, so the crystal may be unstable against one.", "The values with spin–orbit coupling rest on a further run, with no atom moved and the spins started along c. All the others leave it out.", "The hull is built from a list of measured and predicted phases of these elements, in the same method. Most of those were relaxed by a learned potential and then loosely by DFT, which in a few left the potential's cell as it was.", "In our tests the cohesive energies of 22 transition metals missed by 0.4 eV per atom on average, and a compound carries its elements' errors in proportion.", "The states at the Fermi level are averaged over about 0.1 eV.", "A label such as Sc1 counts that element's sites, in the structure's order.", "The formation energy is relative to hcp Sc (ferromagnetic in r²SCAN, unlike the real metal; the moments lower that metal by about 40 meV per Sc atom), hcp Hf and ω-Zr (lower in r²SCAN than its usual form).", "Our list of phases has no other structure of this formula, so none was compared."], "caution": "Some of these results are doubtful; see the notes after them.", "values": {"formation_energy_eV_per_atom": 0.056, "energy_above_hull_meV_per_atom": 69, "cohesive_energy_eV_per_atom": 4.97, "band_gap_eV": 0.0, "states_at_fermi_level_per_eV_per_atom": 1.15, "unenhanced_sommerfeld_coefficient_mJ_per_K2_per_mol_of_atoms": 2.71, "density_g_per_cm3": 6.35, "volume_Å3_per_atom": 23.51, "magnetic_order": "antiferromagnetic", "kind_of_order_is_decided_in_this_method": false, "net_moment_μB_per_formula_unit": 0.0, "formation_energy_with_spin_orbit_eV_per_atom": 0.053, "band_gap_with_spin_orbit_eV": 0.0, "states_at_fermi_level_with_spin_orbit_per_eV_per_atom": 1.16, "dimensions_of_bonding": 3, "is_polar": true, "nearest_neighbours_Å": {"Sc–Hf": 3.16, "Sc–Zr": 3.22}, "neighbours": {"Sc1": "3 Hf at 3.19 Å, 6 Sc at 3.23 Å and 3 Zr at 3.26 Å [cuboctahedron]", "Sc2": "3 Hf at 3.16 Å, 3 Zr at 3.22 Å and 6 Sc at 3.23 Å [anticuboctahedron]", "Hf": "6 Sc (3 at 3.16 and 3 at 3.19 Å) and 6 Hf at 3.23 Å [anticuboctahedron]", "Zr": "6 Sc (3 at 3.22 and 3 at 3.26 Å) and 6 Zr at 3.23 Å [cuboctahedron]"}, "lowest_mixture_of_other_formulas": [{"formula": "Sc", "share_of_atoms": 0.475}, {"formula": "HfZr2", "space_group": "P6/mmm", "share_of_atoms": 0.375, "formation_energy_eV_per_atom": -0.03, "structure_is_from": "OQMD"}, {"formula": "ScHf5", "space_group": "P-62m", "share_of_atoms": 0.15, "formation_energy_eV_per_atom": -0.006, "structure_is_from": "the Materials Project"}], "energy_above_that_mixture_meV_per_atom": 69}, "structure": {"cell": {"a": 3.226, "c": 31.294}, "sites": [["Sc", "3a", 0, 0, 0], ["Sc", "3a", 0, 0, 0.1642], ["Hf", "3a", 0, 0, 0.416], ["Zr", "3a", 0, 0, 0.5814]], "relaxed_in": "r²SCAN", "before_relaxation": {"source": "a calculated one from the Alexandria database", "space_group": "R3m", "cell": {"a": 3.218, "c": 31.095}, "sites": [["Sc", "3a", 0, 0, 0], ["Sc", "3a", 0, 0, 0.1648], ["Hf", "3a", 0, 0, 0.4163], ["Zr", "3a", 0, 0, 0.5812]]}}, "notes_on_the_results": {"notes": ["The magnetic order is undecided, since the lowest states are too close to rank with confidence. DFT often gives a metal weak moments that the real one lacks, so this one's may not be real."]}, "run_times": {"relaxation_and_ground_state": ["The learned potential PET-MAD, first guess at the structure, which DFT may not use (4 atoms): 25 s on 4 vCPUs (Intel Xeon).", "r²SCAN single point, 5 runs: from 8 s (4 atoms, 432 k-points, light settings) to 46 s (8 atoms, 256 k-points, spin-polarised, light settings) on 4 vCPUs (AMD EPYC), summing to 1.8 min.", "r²SCAN single point, 3 runs (8 atoms, spin-polarised): from 21 s (256 k-points, light settings) to 56 s (1,323 k-points) on 16 vCPUs (AMD EPYC), summing to 1.8 min.", "r²SCAN relaxation (4 atoms, 432 k-points, spin-polarised, 5 steps): 35 s on 4 vCPUs (AMD EPYC).", "r²SCAN relaxation (4 atoms, 2,646 k-points, spin-polarised, 4 steps): 58 s on 16 vCPUs (AMD EPYC).", "r²SCAN single point with band energies (8 atoms, 1,323 k-points, bands at 148 k-points, spin-polarised): 57 s on 16 vCPUs (AMD EPYC).", "r²SCAN single point with density of states (8 atoms, 121 k-points, 968-point k-mesh for the density of states, spin-polarised): 16 s on 16 vCPUs (AMD EPYC).", "r²SCAN+SOC single point with density of states (8 atoms, 121 k-points, 968-point k-mesh for the density of states): 54 s on 16 vCPUs (AMD EPYC).", "Together these used 90 vCPU-minutes."]}}